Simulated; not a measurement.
{"formula": "Ta5Fe3", "space_group": "P6_3/mcm", "property": "orbital make-up of the electronic states", "method": {"name": "r²SCAN, with Löwdin's projections of the states", "program": "our DFT code", "known_error": "In our tests on 61 crystals, our DFT code and VASP agreed within 0.05 eV on a centre and 1 point on a share nine times in ten, but another choice of orbitals often changes a share by 10 to 60% of itself, and typically moves a centre by 0.1 eV, or by 0.3 for an early metal's d and 0.7 for a metal's p."}, "notes": ["Our DFT code projects the states on free atoms' orbitals, made orthogonal by Löwdin's method, and our own script averages over energy, so counts and shares are approximate.", "A shell's centre is the mean energy of the middle 80% of its filled states, over all its element's atoms, and its marks are the means around their 10% and 90% points. Its count includes its share of the bonds, so a formally empty shell has one too.", "Energies are from the Fermi level, and states are counted down to −12 eV, or −17 for Ta 5d. A shell may have gaps between its marks, so its centre is a mean and needn't be a level. Weight in a distant band can pull a mark far out, and the centre too.", "Densities of states are of both spins, and are converged to about 5%, except beside narrow peaks and in dips. Those at the Fermi level are averaged over about 0.1 eV, so beside a steep edge they take in its tail.", "The rest of the states lies in shells that aren't named, such as most elements' outer s, or in no orbital, as between the atoms. Most metals' empty p shells aren't projected on, so their neighbours' counts and shares take in part of that weight.", "These states are calculated without spin–orbit coupling, which would split Ta 5d.", "The remaining notes are on the crystal's structure and ground state.", "r²SCAN puts the magnetic metals Cr, Fe and Co too low in energy beside many of their compounds, so one that has been made can seem unstable, most of all where that element is among its competing phases.", "r²SCAN can give a metal moments that are too large, or that the real one lacks, and can choose the wrong order."], "caution": "The crystal's structure or ground state is in some doubt; see the notes after the results.", "values": {"filled_shells": {"Ta 5d": {"electrons_per_atom": 4.1, "centre_eV": -2.35, "lower_mark_eV": -4.5, "upper_mark_eV": -0.5}, "Fe 3d": {"electrons_per_atom": 6.8, "centre_eV": -2.24, "lower_mark_eV": -3.9, "upper_mark_eV": -0.7}}, "states_at_the_fermi_level_per_eV_per_atom": 0.9, "mean_states_per_eV_per_atom_in_ranges_from_the_fermi_level": {"−1.5 to 0 eV": 1.15, "−0.3 to 0 eV": 0.88, "0 to 0.3 eV": 0.83, "0 to 1.5 eV": 0.96}, "shares_at_the_fermi_level_percent": {"Ta 5d": 54, "Fe 3d": 32, "the rest": 14}, "states_at_the_fermi_level_per_eV_per_atom_of_its_element": {"Ta 5d": 0.78, "Fe 3d": 0.77}}, "structure": {"cell": {"a": 7.438, "c": 5.156}, "sites": [["Ta", "4d", "1/3", "2/3", 0], ["Ta", "6g", 0.2412, 0, 0.25], ["Fe", "6g", 0.5984, 0, 0.25]], "relaxed_in": "r²SCAN", "starting_structure": "a calculated one from the Alexandria database"}, "ground_state": {"method": "r²SCAN", "program": "our DFT code", "energy_above_hull_meV_per_atom": 165, "magnetic_order": "ferrimagnetic"}, "notes_on_the_results": {"notes": ["Within 1.5 eV of the Fermi level the density of states, per eV and atom and averaged over about 0.1 eV, is highest (1.41) at the lower end of that range. Within 1.5 eV of the Fermi level it is lowest (0.70) at +0.40 eV.", "The remaining notes are on the crystal's structure and ground state.", "In its magnetic order, a distortion strains the crystal by up to 0.4% and shifts atoms by up to 0.02 Å, which is averaged out in the structure that is given."]}, "run_times": {"this_property": ["Our DFT code, r²SCAN single point with density of states (16 atoms, 252 k-points, 1,300-point k-mesh for the density of states, spin-polarised): 4.5 min on 16 vCPUs (Intel Xeon)."]}}